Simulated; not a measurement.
{"formula": "Rb2Te2O7", "space_group": "Pbam", "property": "refractive index and optical absorption", "method": {"name": "r²SCAN by independent particles, moved to HSE06's gap, without excitons, local fields, phonons or spin–orbit coupling", "program": "dft", "known_error": "In our tests on 54 crystals with direct gaps over 1.2 eV, it missed the refractive index measured below the gap by 3% on average, while Abbe numbers were about a quarter too high, and absorption near the edge was often only half the measured."}, "notes": ["If p, d or f levels of Te form a band edge, spin–orbit coupling mixes them, which can brighten a weak or forbidden transition, though not one that parity forbids, and can shrink the spread between polarisations.", "The onsets share the error of HSE06's gap. In our tests on 150 semiconductors to which it gave 1 to 4 eV, HSE06 missed the measured gap by 0.3 eV on average, and was up to about 1 eV too narrow in ionic ones.", "The remaining notes are on the crystal's structure and ground state.", "The gap in r²SCAN is typically 20 to 30% too narrow, by our tests."], "values": {"refractive_index_at_long_wavelengths": 1.83, "electronic_permittivity": 3.35, "refractive_index_at_589_nm": 1.87, "refractive_index_at_589_nm_by_polarisation": {"along a": 1.88, "along b": 1.88, "along c": 1.86}, "birefringence_at_long_wavelengths": 0.023, "birefringence_at_589_nm": 0.024, "abbe_number": 23, "onset_of_direct_absorption_at_1_per_μm_eV": 3.34, "onset_above_band_gap_eV": 0.72, "onset_of_direct_absorption_at_10_per_μm_eV": 4.11, "direct_absorption_at_589_nm_per_μm": 0, "efficiency_of_an_ideal_solar_cell_0.5_μm_thick_by_direct_absorption_percent": 1.6}, "structure": {"cell": {"a": 6.265, "b": 14.069, "c": 3.852}, "sites": [["Rb", "4g", 0.1433, 0.1801, 0], ["Te", "4h", 0.2148, 0.447, 0.5], ["O", "2b", 0, 0, 0.5], ["O", "4g", 0.2242, 0.4568, 0], ["O", "4h", 0.0982, 0.5772, 0.5], ["O", "4h", 0.2109, 0.822, 0.5]], "relaxed_in": "r²SCAN", "starting_structure": "a guess, made by putting other elements into another crystal's structure, and relaxing or resizing it with learned potentials"}, "ground_state": {"method": "r²SCAN", "program": "dft", "energy_above_hull_meV_per_atom": 0, "magnetic_order": "none"}, "notes_on_the_results": {"notes": ["Every transition is moved up by 1.04 eV, which makes the least direct gap 3.19 eV, as in HSE06. The band gap in HSE06 is 2.62 eV, and without phonons nothing is absorbed between the two.", "The transition across r²SCAN's least direct gap, at Γ, is weak: its Kane energy 2|p|²/m is 0.26 eV, as a mean over polarisations (0.78 along a, 0.00 along b and 0.00 along c). No transition at that point up to 3.0 eV higher has a mean Kane energy of 1 eV.", "Some polarisation reaches 1 per μm at 3.22 eV, and at 3.58 eV all of them do, a spread of 0.36 eV. By axis, it is first reached at 3.22 eV along a, 3.58 eV along b and 3.33 eV along c.", "Up to 10 eV, the mean ε₂, smoothed by 0.1 eV, has peaks of 1.5 at 4.4 eV, 1.3 at 6.6 eV and 3.7 at 9.5 eV.", "Sunlight (AM1.5G) offers 4.9 mA/cm² above the band gap of 2.62 eV, of which a film 500 nm thick on a mirror, with no reflection at its front, absorbs 0.8 by direct transitions. With only the radiative loss of a perfect absorber with that gap, a film's efficiency would be 1.6%. With so indirect a gap a real film also absorbs with a phonon's help, as silicon does, and could be far more efficient."]}, "run_times": {"this_property": ["HSE06 single point with band energies (22 atoms, 24 k-points, bands at 3 k-points): 27 s on 16 vCPUs (Intel Xeon).", "r²SCAN single point with independent-particle optics (22 atoms, 48 k-points, 24-point k-mesh for the optics, 163 bands, k·p interpolation between the k-points): 91 s on 4 vCPUs (Intel Xeon).", "r²SCAN single point with independent-particle optics (22 atoms, 48 k-points, 1 k-point for the optics, 33 empty bands): 36 s on 4 vCPUs (Intel Xeon).", "Together these used 16 vCPU-minutes."]}}